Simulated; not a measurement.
{"formula": "K4OBrCl", "space_group": "Cmcm", "property": "electric field gradients and quadrupole couplings", "method": {"name": "r²SCAN+rVV10", "program": "dft", "known_error": "In our tests on 74 crystals, 83 quadrupole couplings of various elements lay typically 10% from the measured ones, and within 25% four times in five, though small ones can be far off."}, "notes": ["The gradients are for atoms at rest. Vzz is the tensor's principal value of largest size. A coupling is the size of eQVzz/h, for the isotope's tabulated quadrupole moment Q (Stone, IAEA, INDC(NDS)-0833, 2021). A site's number counts its element's sites in the structure's order.", "The remaining notes are on the crystal's structure and ground state.", "The gap in r²SCAN+rVV10 is typically 20 to 30% too narrow, by our tests."], "structure": {"cell": {"a": 7.157, "b": 16.079, "c": 7.164}, "sites": [["K", "4c", 0, 0.0893, 0.25], ["K", "4c", 0, 0.4044, 0.25], ["K", "8d", 0.25, 0.25, 0], ["O", "4c", 0, 0.2474, 0.25], ["Br", "4c", 0, 0.605, 0.25], ["Cl", "4c", 0, 0.8909, 0.25]], "relaxed_in": "r²SCAN+rVV10", "starting_structure": "a calculated one from the Alexandria database"}, "values": {"sites": {"K1": {"Vzz_1e21_V_per_m2": -5.36, "asymmetry": 0.06, "isotope": "39K", "quadrupole_coupling_size_MHz": 7.82, "highest_NQR_line_MHz": 3.91}, "K2": {"Vzz_1e21_V_per_m2": -5.61, "asymmetry": 0.05, "isotope": "39K", "quadrupole_coupling_size_MHz": 8.18, "highest_NQR_line_MHz": 4.09}, "K3": {"Vzz_1e21_V_per_m2": -9.77, "asymmetry": 0.09, "isotope": "39K", "quadrupole_coupling_size_MHz": 14.2, "highest_NQR_line_MHz": 7.13}, "O": {"Vzz_1e21_V_per_m2": 1.27, "asymmetry": 0.01, "isotope": "17O", "quadrupole_coupling_size_MHz": 0.785, "highest_NQR_line_MHz": 0.235}, "Br": {"Vzz_1e21_V_per_m2": -2.59, "asymmetry": 0.19, "isotope": "79Br", "quadrupole_coupling_size_MHz": 19.3, "highest_NQR_line_MHz": 9.71}, "Cl": {"Vzz_1e21_V_per_m2": -0.95, "asymmetry": 0.23, "Vzz_axis": "along b (towards a neighbouring K)", "isotope": "35Cl", "quadrupole_coupling_size_MHz": 1.88, "highest_NQR_line_MHz": 0.948}}}, "ground_state": {"method": "r²SCAN+rVV10", "program": "dft", "energy_above_hull_meV_per_atom": 20, "magnetic_order": "none"}, "notes_on_the_results": {"notes": ["By Löwdin's projections, Cl's p orbital along the axis of Vzz holds 1.93 electrons, and the two across it 1.93 each on average. These counts move charge from anions to cations, so they compare only between sites with like neighbours, and to about 0.03 electron. In our tests an imbalance of under 0.2 electron followed the gradient poorly."]}, "run_times": {"this_property": ["r²SCAN+rVV10 single point with electric field gradients (14 atoms, 120 k-points): 12 s on 16 vCPUs (Intel Xeon).", "r²SCAN+rVV10 single point (14 atoms, 120 k-points): 13 s on 16 vCPUs (Intel Xeon).", "Together these used 6.7 vCPU-minutes."]}}